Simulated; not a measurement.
{"formula": "CoPt8", "space_group": "I4/mmm", "property": "shifts of the vibrations at Γ with pressure", "method": {"name": "harmonic modes at Γ, from force constants by displacements in r²SCAN, in cells with 2% less and more volume, with the shape and atoms relaxed, in the same magnetic order", "program": "The DFT code, with our own scripts for the modes and their slopes", "known_error": "In our only test on a metal, Sb, the slope was nearly twice the measured one, while in 14 insulators without moments, half of 62 measured slopes, all under 10 cm⁻¹ per GPa, were met within 0.4."}, "notes": ["A Grüneisen parameter is −d ln ν/d ln V, and a slope is that times the frequency over the bulk modulus, both at zero pressure and 0 K.", "In our tests, two codes' Grüneisen parameters differed by up to 0.15 for lines above 170 cm⁻¹, and mostly by up to 0.4 for those from 90 to 150, and none under 90 was compared. For a line near 90 cm⁻¹ that pressure softens fast, they were −5.9 and −4.4.", "In our tests on 20 non-magnetic metals in r²SCAN, 1.5 times the k-points along each axis changed the highest line's Grüneisen parameter by 3% or less in 18, and by 10 and 14% in the other two.", "The k-points can move a metal's low modes far: in our tests a denser mesh raised one by half in one metal, and made a large imaginary one real in another.", "The values leave out spin–orbit coupling.", "The remaining notes are on the crystal's structure and ground state.", "r²SCAN can give a metal moments that are too large, or that the real one lacks, and can choose the wrong order."], "caution": "Some of these results are doubtful; see the notes after them.", "values": {"highest_mode_slope_cm-1_per_GPa": 1.9, "highest_mode_gruneisen_parameter": 2.58, "least_gruneisen_parameter_of_modes_from_50_cm-1": 2.3, "modes": [{"frequency_cm-1": 94, "symmetry": "B2g", "allowed_in": "Raman", "gruneisen_parameter": 2.5, "slope_cm-1_per_GPa": 0.9, "kinetic_energy_and_motion": "Pt 100%"}, {"frequency_cm-1": 95, "symmetry": "A2g", "allowed_in": "neither Raman nor infrared", "gruneisen_parameter": 3.1, "slope_cm-1_per_GPa": 1.1, "kinetic_energy_and_motion": "Pt 100%"}, {"frequency_cm-1": 97, "symmetry": "Eg", "allowed_in": "Raman", "gruneisen_parameter": 2.9, "slope_cm-1_per_GPa": 1.1, "kinetic_energy_and_motion": "Pt 100%"}, {"frequency_cm-1": 98, "symmetry": "B1g", "allowed_in": "Raman", "gruneisen_parameter": 2.7, "slope_cm-1_per_GPa": 1.0, "kinetic_energy_and_motion": "Pt 100%"}, {"frequency_cm-1": 105, "symmetry": "Eu", "allowed_in": "infrared", "gruneisen_parameter": 2.5, "slope_cm-1_per_GPa": 1.0, "kinetic_energy_and_motion": "Pt 100%"}, {"frequency_cm-1": 105, "symmetry": "B1u", "allowed_in": "neither Raman nor infrared", "gruneisen_parameter": 2.6, "slope_cm-1_per_GPa": 1.1, "kinetic_energy_and_motion": "Pt 100%"}, {"frequency_cm-1": 124, "symmetry": "A2g", "allowed_in": "neither Raman nor infrared", "gruneisen_parameter": 2.3, "slope_cm-1_per_GPa": 1.1, "kinetic_energy_and_motion": "Pt 100%"}, {"frequency_cm-1": 126, "symmetry": "Eu", "allowed_in": "infrared", "gruneisen_parameter": 2.8, "slope_cm-1_per_GPa": 1.4, "kinetic_energy_and_motion": "Pt 87%"}, {"frequency_cm-1": 133, "symmetry": "A2u", "allowed_in": "infrared", "gruneisen_parameter": 2.6, "slope_cm-1_per_GPa": 1.3, "kinetic_energy_and_motion": "Pt 85%"}, {"frequency_cm-1": 150, "symmetry": "A1g", "allowed_in": "Raman", "gruneisen_parameter": 2.9, "slope_cm-1_per_GPa": 1.7, "kinetic_energy_and_motion": "Pt 100%"}, {"frequency_cm-1": 153, "symmetry": "B2u", "allowed_in": "neither Raman nor infrared", "gruneisen_parameter": 3.0, "slope_cm-1_per_GPa": 1.8, "kinetic_energy_and_motion": "Pt 100%"}, {"frequency_cm-1": 154, "symmetry": "Eg", "allowed_in": "Raman", "gruneisen_parameter": 2.9, "slope_cm-1_per_GPa": 1.7, "kinetic_energy_and_motion": "Pt 100%"}, {"frequency_cm-1": 161, "symmetry": "B2g", "allowed_in": "Raman", "gruneisen_parameter": 2.7, "slope_cm-1_per_GPa": 1.7, "kinetic_energy_and_motion": "Pt 100%"}, {"frequency_cm-1": 164, "symmetry": "Eu", "allowed_in": "infrared", "gruneisen_parameter": 2.9, "slope_cm-1_per_GPa": 1.8, "kinetic_energy_and_motion": "Pt 70%, Co 30%"}, {"frequency_cm-1": 164, "symmetry": "A1g", "allowed_in": "Raman", "gruneisen_parameter": 2.6, "slope_cm-1_per_GPa": 1.7, "kinetic_energy_and_motion": "Pt 100%"}, {"frequency_cm-1": 176, "symmetry": "B1g", "allowed_in": "Raman", "gruneisen_parameter": 2.59, "slope_cm-1_per_GPa": 1.8, "kinetic_energy_and_motion": "Pt 100%"}, {"frequency_cm-1": 177, "symmetry": "A2u", "allowed_in": "infrared", "gruneisen_parameter": 2.89, "slope_cm-1_per_GPa": 2.0, "kinetic_energy_and_motion": "Co 82%, Pt 18%"}, {"frequency_cm-1": 188, "symmetry": "Eu", "allowed_in": "infrared", "gruneisen_parameter": 2.58, "slope_cm-1_per_GPa": 1.9, "kinetic_energy_and_motion": "Co 54%, Pt 46%"}], "bulk_modulus_GPa": 259, "percent_change_of_axes_for_1_percent_of_volume": {"a": 0.34, "c": 0.33}}, "structure": {"cell": {"a": 8.303, "c": 3.902}, "sites": [["Co", "2a", 0, 0, 0], ["Pt", "8h", 0.3375, 0.3375, 0], ["Pt", "8i", 0.3289, 0, 0]], "relaxed_in": "r²SCAN", "starting_structure": "a calculated one from the Open Quantum Materials Database"}, "ground_state": {"method": "r²SCAN", "program": "dft", "energy_above_hull_meV_per_atom": 0, "magnetic_order": "ferromagnetic"}, "notes_on_the_results": {"notes": ["If it's really a metal, free electrons largely hide the infrared lines.", "A separate calculation of its harmonic spectrum, by frozen waves, found no imaginary mode at its own wavevectors."]}, "run_times": {"this_property": ["r²SCAN relaxation in a fixed cell, 7 runs (9 atoms, 648 k-points, spin-polarised): from 17 s (1 step) to 32 s (3 steps) on 16 vCPUs (AMD EPYC), summing to 2.5 min.", "r²SCAN finite-difference Γ-point phonons with their ground state, 3 runs (9 atoms, 648 k-points, spin-polarised): 7.4 to 9.1 min each on 16 vCPUs, summing to 25 min.", "Together these used 7.4 vCPU-hours."]}}